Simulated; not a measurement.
{"formula": "Pb3I4Br2", "space_group": "R-3m", "property": "relaxed structure and formation energy", "method": {"name": "r²SCAN+rVV10", "program": "dft", "known_error": "On layered crystals in our tests, it missed measured formation enthalpies by 0.08 eV per atom and volumes by 1.9% on average. Its competing phases and elements may have used any of our builds. Put on one zero, their energies agreed within 0.13 meV per atom in nine of ten, but about one magnetic run in fifty ended in another state."}, "notes": ["The values with spin–orbit coupling rest on a further run, with no atom moved. All the others leave it out. In our tests on four compounds of Pb, formation energies lay 0.12 eV per atom below measured enthalpies on average without the coupling, and 0.03 below with it.", "The hull is built from a list of measured and predicted phases of these elements, in the same method. Most of those were relaxed by a learned potential and then loosely by DFT, which in a few left the potential's cell as it was.", "Without spin–orbit coupling, which lowers free atoms of Tl, Pb, Bi and Po, the cohesive energy is too high.", "A label such as Pb1 counts that element's sites, in the structure's order.", "The formation energy is relative to fcc Pb, solid I₂ and solid Br₂.", "Without spin–orbit coupling, the gap in r²SCAN+rVV10 of a halide of Tl or Pb is typically about 10% too narrow.", "With spin–orbit coupling a gap in r²SCAN+rVV10 is usually too narrow, so it needn't be nearer the real one than the gap without."], "caution": "Some of these results are doubtful; see the notes after them.", "values": {"formation_energy_eV_per_atom": -0.825, "energy_above_hull_meV_per_atom": 16, "cohesive_energy_eV_per_atom": 2.83, "band_gap_eV": 2.5, "gap_is_direct": false, "least_direct_gap_eV": 2.54, "density_g_per_cm3": 5.96, "volume_Å3_per_atom": 39.88, "magnetic_order": "none", "formation_energy_with_spin_orbit_eV_per_atom": -0.735, "band_gap_with_spin_orbit_eV": 1.76, "least_direct_gap_with_spin_orbit_eV": 1.76, "dimensions_of_bonding": 2, "is_polar": false, "nearest_neighbours_Å": {"Pb–Br": 3.05, "Pb–I": 3.23}, "neighbours": {"Pb1": "6 I at 3.23 Å [PbI₆ octahedron]", "Pb2": "3 Br at 3.05 Å and 3 I at 3.24 Å [PbBr₃I₃ octahedron, angles 88 to 95°]", "I1": "3 Pb at 3.24 Å", "I2": "3 Pb at 3.23 Å", "Br": "3 Pb at 3.05 Å"}, "lowest_mixture_of_other_formulas": [{"formula": "PbIBr", "space_group": "Pnma", "share_of_atoms": 0.667, "formation_energy_eV_per_atom": -0.896, "structure_is_from": "the Materials Project"}, {"formula": "PbI2", "space_group": "P6_3mc", "share_of_atoms": 0.333, "formation_energy_eV_per_atom": -0.732, "structure_is_from": "the Materials Project"}], "energy_above_that_mixture_meV_per_atom": 16}, "structure": {"cell": {"a": 4.515, "c": 60.989}, "sites": [["Pb", "3a", 0, 0, 0], ["Pb", "6c", 0, 0, 0.4414], ["I", "6c", 0, 0, 0.1938], ["I", "6c", 0, 0, 0.3021], ["Br", "6c", 0, 0, 0.0821]], "relaxed_in": "r²SCAN+rVV10", "before_relaxation": {"source": "a calculated one, made by putting other elements into a structure from the Materials Project or the Crystallography Open Database and relaxing it with the learned potential PET-OMat", "space_group": "R-3m", "cell": {"a": 4.615, "c": 66.246}, "sites": [["Pb", "3a", 0, 0, 0], ["Pb", "6c", 0, 0, 0.4427], ["I", "6c", 0, 0, 0.1953], ["I", "6c", 0, 0, 0.3048], ["Br", "6c", 0, 0, 0.0856]]}}, "notes_on_the_results": {"notes": ["DFT reaches this structure both by itself and after a learned potential has taken the relaxation's first steps. No distortion of lower symmetry was looked for, except any that an order of spins or orbitals brings, so the crystal may be unstable against one.", "Through its 6 I, Pb1 shares edges with 6 Pb. Through its 3 I and 3 Br, Pb2 shares edges with 6 Pb.", "The strongest bonds, judged by their lengths, form layers, and the shortest contact between those is I–Br at 4.05 Å.", "Another structure of this formula, one built by analogy with a form of Sn₃I₄Br₂, in space group P-3m1, is level with the crystal, and has nearly the same volume.", "No moments survive from a start with parallel spins.", "The band gap is indirect, from a point near k = (0.08, 0.09, 1.15) to the zone-boundary point k = (0, 0, 1.5). At their nearest, the two edges' k-points lie 0.24 Å⁻¹ apart. The least direct gap lies at the zone-boundary point k = (0, 0, 1.5). Here k is in the reciprocal axes of the conventional cell."]}, "run_times": {"relaxation_and_ground_state": ["r²SCAN+rVV10 single point, 3 runs (9 atoms, 25 k-points): from 9 s (spin-polarised) to 11 s on 4 vCPUs (Intel Xeon), summing to 29 s.", "r²SCAN+rVV10 relaxation, 3 runs (9 atoms, 25 k-points): from 14 s (4 steps) to 19 s (6 steps) on 4 vCPUs (Intel Xeon), summing to 50 s.", "r²SCAN+rVV10 relaxation (9 atoms, 128 k-points, 2 steps): 9 s on 16 vCPUs (Intel Xeon).", "r²SCAN+rVV10 single point with band energies, 5 runs (9 atoms, 25 k-points): from 13 s to 20 s (both of those: bands at 19 k-points) on 4 vCPUs (Intel Xeon), summing to 80 s.", "r²SCAN+rVV10+SOC single point with band energies, 2 runs (9 atoms, 25 k-points): 10 s (bands at 10 k-points) and 10 s (with a search for the band edges over many further k-points) on 16 vCPUs (Intel Xeon).", "Together these used 18 vCPU-minutes."]}}